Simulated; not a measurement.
{"formula": "SrAgTeF", "space_group": "P4/nmm", "property": "band gap under pressure", "method": {"name": "r²SCAN, from cells of slightly less and more volume with the shape and atoms relaxed, at 0 K", "program": "dft", "known_error": "In our tests of r²SCAN on nine mostly stiff crystals without moments, the gap's dE/d ln V was on average 1.0 eV from the measured one and its dE/dP 7 meV per GPa, though a soft crystal's error per GPa can be many times that."}, "notes": ["The slopes leave out spin–orbit coupling, which can change them.", "The remaining notes are on the crystal's structure and ground state.", "r²SCAN puts Cu's and Ag's filled d levels too high, so such a compound's gap is typically 0.6 to 1.1 eV too narrow, and can close.", "With spin–orbit coupling a gap in r²SCAN is usually too narrow, so it needn't be nearer the real one than the gap without."], "values": {"gap_slope_with_pressure_meV_per_GPa": 65.2, "gap_slope_with_log_volume_eV": -3.31, "least_direct_gap_slope_with_log_volume_eV": -3.31, "hydrostatic_bulk_modulus_GPa": 50.8}, "structure": {"origin_choice": 2, "cell": {"a": 4.333, "c": 9.697}, "sites": [["Ag", "2a", 0.75, 0.25, 0], ["Sr", "2c", 0.25, 0.25, 0.3657], ["Te", "2c", 0.25, 0.25, 0.8013], ["F", "2b", 0.75, 0.25, 0.5]], "relaxed_in": "r²SCAN", "starting_structure": "a calculated one from the Materials Project"}, "ground_state": {"method": "r²SCAN", "program": "dft", "energy_above_hull_meV_per_atom": 0, "band_gap_eV": 1.86, "band_gap_with_spin_orbit_eV": 1.65, "magnetic_order": "none"}, "notes_on_the_results": {"notes": ["With 2% less and more volume (steps of 0.02 in ln V), and the shape and atoms relaxed, the pressure changes by +1.06 and −0.97 GPa, which is a bulk modulus of 50.8 GPa. Each 1% of volume changes a by 0.24% and c by 0.51%.", "The r²SCAN gap changes by +66 meV when squeezed and by −67 meV when stretched, so dE/d ln V is −3.31 eV and dE/dP is 65.2 meV per GPa.", "The gap stays direct, so the least direct gap has nearly the same slope."]}, "run_times": {"this_property": ["r²SCAN relaxation in a fixed cell, 7 runs (8 atoms, 216 k-points): from 10 s (1 step) to 27 s (3 steps) on 4 vCPUs (AMD EPYC), summing to 1.9 min.", "r²SCAN single point with band energies, 3 runs (8 atoms, 64 k-points, bands at 30 k-points): 8 to 12 s each on 4 vCPUs (AMD EPYC), summing to 31 s.", "Together these used 9.5 vCPU-minutes."]}}